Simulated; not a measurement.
{"formula": "CaSi(PO4)2", "space_group": "P-3", "property": "orbital make-up of the electronic states", "method": {"name": "r²SCAN, with Löwdin's projections of the states", "program": "our DFT code", "known_error": "In our tests on 61 crystals, our DFT code and VASP agreed within 0.05 eV on a centre and 1 point on a share nine times in ten, but another choice of orbitals often changes a share by 10 to 60% of itself, and typically moves a centre by 0.1 eV, or by 0.3 for an early metal's d and 0.7 for a metal's p."}, "notes": ["Our DFT code projects the states on free atoms' orbitals, made orthogonal by Löwdin's method, and our own script averages over energy, so counts and shares are approximate.", "A shell's centre is the mean energy of the middle 80% of its filled states, over all its element's atoms, and its marks are the means around their 10% and 90% points. Its count includes its share of the bonds, so a formally empty shell has one too.", "What a shell has below the lowest energy that is counted, as in the 2s bands of N, O and F, is left out, so its count can be short.", "Energies are from the valence-band top, and states are counted down to −12 eV. A shell may have gaps between its marks, so its centre is a mean and needn't be a level. Weight in a distant band can pull a mark far out, and the centre too.", "The shares of the highest filled and the lowest empty state are means over any states that are degenerate with them. Those within 0.3 eV can differ, since a flatter band nearby can outweigh that state.", "The rest of the states lies in shells that aren't named, such as most elements' outer s, or in no orbital, as between the atoms. At the lowest empty state it is so large that the named shells are a poor description. Most metals' empty p shells aren't projected on, so their neighbours' counts and shares take in part of that weight.", "The empty d shell of Ca is projected on for the shares, and not for the counts.", "The d shell of Ca is wide enough to take in part of the neighbours' states, so its weight in the filled states can be too high.", "The remaining notes are on the crystal's structure and ground state.", "The gap in r²SCAN is typically 20 to 30% too narrow, by our tests."], "values": {"filled_shells": {"Si 3p": {"electrons_per_atom": 1.0, "centre_eV": -7.44, "lower_mark_eV": -9.2, "upper_mark_eV": -3.8}, "P 3p": {"electrons_per_atom": 1.1, "centre_eV": -5.59, "lower_mark_eV": -8.5, "upper_mark_eV": -2.5}, "O 2p": {"electrons_per_atom": 5.1, "centre_eV": -3.12, "lower_mark_eV": -7.7, "upper_mark_eV": -0.6}}, "shares_within_0.3_eV_of_the_valence_band_top_percent": {"O 2p": 96, "Ca 3d": 1, "P 3p": 1, "the rest": 2}, "shares_within_0.3_eV_of_the_conduction_band_bottom_percent": {"Ca 3d": 73, "P 3p": 5, "O 2p": 4, "the rest": 17}, "shares_of_the_highest_filled_state_percent": {"O 2p": 98, "the rest": 1}, "shares_of_the_lowest_empty_state_percent": {"Ca 3d": 4, "O 2p": 2, "the rest": 93}}, "structure": {"cell": {"a": 4.666, "c": 6.802}, "sites": [["Ca", "1a", 0, 0, 0], ["Si", "1b", 0, 0, 0.5], ["P", "2d", "1/3", "2/3", 0.2708], ["O", "2d", "1/3", "2/3", 0.0497], ["O", "6g", 0.0589, 0.3258, 0.3435]], "relaxed_in": "r²SCAN", "starting_structure": "a calculated one from the Alexandria database"}, "ground_state": {"method": "r²SCAN", "program": "our DFT code", "energy_above_hull_meV_per_atom": 54, "magnetic_order": "none"}, "run_times": {"this_property": ["Our DFT code, r²SCAN single point with density of states, 2 runs (12 atoms, 144 k-points, 1,568-point k-mesh for the density of states): 10 to 12 s each on 16 vCPUs (AMD EPYC).", "Of these, the runs added for the analysis of the shells (methods run: r²SCAN) used 3.2 vCPU-minutes.", "Of these, the runs added for the analysis of the band edges (methods run: r²SCAN) used 2.7 vCPU-minutes.", "A calculation may also rest on runs that weren't added for it."]}}